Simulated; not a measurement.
{"material": "P-6m2 WC(11-20) on Fm-3m Co(111)", "family": "joints between two conductors", "design": {"substrate": "Co Fm-3m", "film": "WC", "fit": 1}, "method": "One abrupt interface between two stoichiometric slabs in vacuum, at 0 K, with the film strained to the substrate. Indices are on the axes of each space group's standard setting. Each crystal was relaxed beforehand in r²SCAN+rVV10 in VASP. The learned potential PET-MAD ranked its faces and endings, and with D3 chose the arrangement, and but for magnetic metals and some other magnets set the film's thinning and inner displacements and each slab's far face, which DFT holds as they are. r²SCAN+rVV10 in our DFT code (PAW, 480 eV, dipole correction) relaxed up to 6 Å on each side of the interface, and the same atoms of each slab alone, for up to three pairs of endings. The values are those of the pair with the highest work of separation less the cost of its two cuts, which is the potential's less what the bare slabs gain in DFT.", "check_against_measurements": {"summary": "The works were compared with published values for 30 pairs. The 6 pairs of solid elements, whose values rest on estimated surface energies, were 0.27 J/m² off (root mean square), but the 24 of a metal on a carbide, nitride or boride, mostly measured as liquid drops and then raised by 28% (the median by which the solid metals' calculated surface energies exceed their liquids' measured surface tensions), were 1.3 J/m² too high on average, and their differences hardly beat predicting none (1.15 against 1.26 J/m²). The work functions of 41 faces, nearly all of elements, were 0.31 eV off, and 0.11 eV too low on average. Works between other compounds, and the distance, are unchecked. About a fifth of the library was added after this comparison: most of its magnets, ordered alloys and semimetals, every crystal of over 24 atoms, and those with Pr, Nd or a noble gas.", "properties": {"work of separation": {"bar": "missed, with an error in a change of 1.18 J/m², against a bar of 0.45 and 1.44 for predicting no change", "least_change_taken_as_resolved": "1.45 J/m²"}, "contact potential": {"bar": "missed, with an error in a change of 0.41 eV, against a bar of 0.30 and 0.82 for predicting no change", "least_change_taken_as_resolved": "0.45 eV"}}}, "warnings": ["Nothing tests how far the two crystals would react in time, or whether this interface could be grown. Other faces, endings or oxygen contents can give very different values."], "substrate": {"formula": "Co", "space_group": "Fm-3m", "lattice_lengths_A": [3.502, 3.502, 3.502], "face": "(111)", "cells_in_the_ending": 1, "outer_planes_before_relaxing": "Co, Co at 2.0 Å", "bare_work_function_eV": 5.18}, "film": {"formula": "WC", "space_group": "P-6m2", "lattice_lengths_A": [2.905, 2.905, 2.833], "face": "(11-20)", "cells_in_the_ending": 1, "outer_planes_before_relaxing": "WC, WC at 1.5 Å, WC at 2.9 Å", "on_the_relaxed_bare_face": "each element's outermost atom lies at a depth of 0.0 Å for W and 0.0 Å for C", "note": "The lattice lengths are the unstrained crystal's, and the bare levels the strained film's.", "bare_work_function_eV": 4.72}, "fit": "3 cells of WC(11-20) on 8 of Co(111), with [1-100] along [10-1], in 42.5 Å² and 96 atoms; the film is strained by +0.9% and −1.6% in the plane and +0.2% along its normal", "values": {"work_of_separation_J_per_m2": 4.51, "shortest_distance_across_A": 1.94, "contact_potential_eV": -0.46}, "standard_errors": {}, "definitions": {"work_of_separation_J_per_m2": "The energy to part the interface into two relaxed slabs, with the film still strained.", "shortest_distance_across_A": "The shortest distance between an atom of the substrate and one of the film.", "contact_potential_eV": "The film's work function less the substrate's, on the bare faces that join."}, "search": ["the learned potential PET-MAD, with D3's dispersion, relaxed 32 placings, and has a work of separation of 4.74 J/m² for this one", "WC ends, before relaxing and in one cell of its face, in WC, WC at 1.5 Å, WC at 2.9 Å", "the potential has no spin, and was given Ni in place of Co", "in the search, ferromagnetic Co kept its bulk's structure throughout"], "other_endings": [], "bonding": "shortest distance across 1.94 Å (C–Co, the film's atom first); contacts within 1.17 times their covalent radii and 0.7 Å of both atoms' shortest: C–Co 11.8 per nm² at 1.94–2.18 Å, W–Co 23.5 per nm² at 2.37–2.85 Å", "structure": {"cell_A": [[4.953, 0.0, 0.0], [0.0, 8.579, 0.0], [0.0, 0.0, 35.84]], "symbols": "Co Co Co Co Co Co Co Co Co Co Co Co Co Co Co Co Co Co Co Co Co Co Co Co Co Co Co Co Co Co Co Co Co Co Co Co Co Co Co Co Co Co Co Co Co Co Co Co W C W C W C W C W C W C W C W C W C W C W C W C W C W C W C W C W C W C W C W C W C W C W C W C", "substrate_atoms": 48, "positions_from_the_learned_potential_A": [[1.24, 0.71, 6.85], [0.0, 1.43, 8.87], [0.0, 0.0, 10.89], [1.24, 0.71, 12.92], [0.0, 1.43, 14.94], [0.0, 0.0, 16.96], [3.71, 0.71, 6.85], [2.48, 1.43, 8.87], [2.48, -0.0, 10.89], [3.71, 0.71, 12.92], [2.48, 1.43, 14.94], [2.48, -0.0, 16.96], [2.48, 2.86, 6.85], [1.24, 3.57, 8.87], [1.24, 2.14, 10.89], [2.48, 2.86, 12.92], [1.24, 3.57, 14.94], [1.24, 2.14, 16.96], [1.24, 5.0, 6.85], [0.0, 5.72, 8.87], [0.0, 4.29, 10.89], [1.24, 5.0, 12.92], [0.0, 5.72, 14.94], [0.0, 4.29, 16.96], [0.0, 2.86, 6.85], [3.71, 3.57, 8.87], [3.71, 2.14, 10.89], [0.0, 2.86, 12.92], [3.71, 3.57, 14.94], [3.71, 2.14, 16.96], [3.71, 5.0, 6.85], [2.48, 5.72, 8.87], [2.48, 4.29, 10.89], [3.71, 5.0, 12.92], [2.48, 5.72, 14.94], [2.48, 4.29, 16.96], [2.48, 7.15, 6.85], [1.24, 7.86, 8.87], [1.24, 6.43, 10.89], [2.48, 7.15, 12.92], [1.24, 7.86, 14.94], [1.24, 6.43, 16.96], [0.0, 7.15, 6.85], [3.71, 7.86, 8.87], [3.71, 6.43, 10.89], [0.0, 7.15, 12.92], [3.71, 7.86, 14.94], [3.71, 6.43, 16.96], [3.98, 0.72, 28.99], [2.53, 2.14, 28.96], [1.6, 0.72, 27.68], [4.9, 2.14, 27.65], [4.08, 0.72, 26.18], [2.41, 2.14, 26.18], [1.59, 0.72, 24.73], [4.89, 2.15, 24.73], [4.07, 0.72, 23.26], [2.41, 2.15, 23.27], [1.59, 0.72, 21.82], [4.88, 2.14, 21.8], [4.06, 0.72, 20.31], [2.41, 2.14, 20.36], [1.51, 0.72, 18.96], [4.89, 2.15, 18.87], [3.98, 3.57, 28.99], [2.53, 5.0, 28.96], [1.6, 3.58, 27.68], [4.9, 5.0, 27.65], [4.08, 3.58, 26.18], [2.41, 5.0, 26.18], [1.59, 3.58, 24.73], [4.89, 5.01, 24.73], [4.07, 3.58, 23.26], [2.41, 5.0, 23.28], [1.59, 3.57, 21.82], [4.89, 5.0, 21.82], [4.06, 3.57, 20.32], [2.44, 4.99, 20.38], [1.51, 3.57, 18.96], [4.95, 4.99, 18.95], [3.98, 6.43, 28.99], [2.53, 7.86, 28.96], [1.6, 6.44, 27.68], [4.9, 7.86, 27.65], [4.08, 6.44, 26.18], [2.41, 7.86, 26.18], [1.59, 6.44, 24.73], [4.89, 7.87, 24.73], [4.07, 6.44, 23.26], [2.41, 7.87, 23.28], [1.59, 6.44, 21.84], [4.89, 7.87, 21.81], [4.07, 6.44, 20.32], [2.44, 7.88, 20.38], [1.57, 6.43, 19.05], [4.95, 7.88, 18.95]], "relaxed_positions_A": [[1.24, 0.71, 6.85], [0.0, 1.43, 8.87], [0.0, 0.0, 10.89], [1.23, 0.74, 12.91], [-0.07, 1.4, 15.0], [0.04, -0.07, 16.97], [3.71, 0.71, 6.85], [2.48, 1.43, 8.87], [2.48, 0.0, 10.89], [3.7, 0.7, 12.95], [2.45, 1.45, 14.99], [2.59, 0.04, 16.92], [2.48, 2.86, 6.85], [1.24, 3.57, 8.87], [1.24, 2.14, 10.89], [2.49, 2.86, 12.94], [1.25, 3.57, 14.95], [1.14, 2.22, 16.92], [1.24, 5.0, 6.85], [0.0, 5.72, 8.87], [0.0, 4.29, 10.89], [1.24, 5.0, 12.91], [0.0, 5.71, 14.95], [-0.01, 4.42, 16.99], [0.0, 2.86, 6.85], [3.71, 3.57, 8.87], [3.71, 2.14, 10.89], [0.01, 2.85, 12.94], [3.76, 3.53, 15.01], [3.64, 2.24, 17.48], [3.71, 5.0, 6.85], [2.48, 5.72, 8.87], [2.48, 4.29, 10.89], [3.75, 4.97, 12.88], [2.53, 5.65, 14.79], [2.51, 4.42, 16.88], [2.48, 7.15, 6.85], [1.24, 7.86, 8.87], [1.24, 6.43, 10.89], [2.47, 7.15, 12.88], [1.19, 7.93, 14.83], [1.53, 6.55, 16.61], [0.0, 7.15, 6.85], [3.71, 7.86, 8.87], [3.71, 6.43, 10.89], [-0.01, 7.14, 12.91], [3.69, 7.78, 14.96], [3.96, 6.46, 17.6], [3.89, 0.71, 29.01], [2.44, 2.14, 28.98], [1.5, 0.71, 27.71], [4.81, 2.14, 27.68], [3.98, 0.71, 26.2], [2.32, 2.14, 26.2], [1.5, 0.71, 24.76], [4.79, 2.14, 24.75], [3.97, 0.71, 23.29], [2.32, 2.14, 23.31], [1.5, 0.71, 21.86], [4.79, 2.14, 21.84], [3.97, 0.71, 20.36], [2.33, 2.14, 20.42], [1.47, 0.72, 19.02], [4.89, 2.15, 18.97], [3.89, 3.57, 29.01], [2.44, 5.0, 28.98], [1.5, 3.57, 27.71], [4.81, 5.0, 27.68], [3.98, 3.57, 26.2], [2.32, 5.0, 26.2], [1.5, 3.57, 24.76], [4.79, 5.0, 24.75], [3.97, 3.57, 23.29], [2.32, 5.0, 23.31], [1.5, 3.57, 21.87], [4.79, 5.0, 21.84], [3.98, 3.57, 20.36], [2.34, 5.01, 20.4], [1.49, 3.57, 19.02], [4.87, 5.03, 18.98], [3.89, 6.43, 29.01], [2.44, 7.86, 28.98], [1.5, 6.43, 27.71], [4.81, 7.86, 27.68], [3.98, 6.43, 26.2], [2.32, 7.86, 26.2], [1.5, 6.43, 24.76], [4.79, 7.86, 24.75], [3.97, 6.43, 23.3], [2.32, 7.86, 23.31], [1.5, 6.43, 21.86], [4.79, 7.86, 21.84], [3.98, 6.43, 20.37], [2.33, 7.86, 20.39], [1.5, 6.42, 18.98], [4.86, 7.84, 18.97]], "largest_force_eV_per_A": 0.076}, "run_times": ["structure search with the learned potential PET-MAD and D3 (96 atoms): 146 s on 16 vCPUs (AMD EPYC).", "r²SCAN+rVV10 relaxation of a slab in our DFT code, 3 runs (48 to 96 atoms): 32 to 1,320 s each on 16 vCPUs (AMD EPYC).", "r²SCAN+rVV10 single point of a slab in our DFT code, 3 runs (48 to 96 atoms): 17 to 1,598 s each on 16 vCPUs (AMD EPYC, Intel Xeon)."]}